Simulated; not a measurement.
{"formula": "KMg2ReN4", "space_group": "Pmn2_1", "property": "spin–orbit splittings at the band edges", "method": {"name": "r²SCAN with spin–orbit coupling", "program": "dft", "known_error": "In our tests on 11 semiconductors with no atom heavier than tellurium, r²SCAN's split-off energies were typically 5% under the measured ones (in Carrier and Wei, arXiv:cond-mat/0403409), while its gaps are usually too narrow, and its spin splittings have had only one test against measurement (Sakano et al., arXiv:1205.3005)."}, "notes": ["The bands, and so the gap, were made self-consistent with spin–orbit coupling, with no atom moved.", "Coordinates of k are in the reciprocal axes of the conventional cell.", "The remaining notes are on the crystal's structure and ground state.", "The gap in r²SCAN is typically 20 to 30% too narrow, by our tests."], "values": {"r²SCAN_gap_without_the_coupling_eV": 2.78, "r²SCAN_gap_with_the_coupling_eV": 2.72, "valence_top_at": "zone-boundary point k = (0, 0.5, 0)", "conduction_bottom_at": "near k = (0.5, 0.5, 0.48)", "valence_spin_splitting_meV": 0, "valence_spin_splitting_coefficient_α_eV_Å": "under 0.05", "conduction_spin_splitting_meV": 6, "conduction_spin_splitting_coefficient_α_eV_Å": 0.12}, "structure": {"cell": {"a": 7.554, "b": 5.6, "c": 5.539}, "sites": [["K", "2a", 0, 0.192, 0], ["Mg", "4b", 0.2457, 0.3236, 0.4916], ["Re", "2a", 0, 0.7972, 0.4852], ["N", "2a", 0, 0.1231, 0.5186], ["N", "2a", 0, 0.7284, 0.164], ["N", "4b", 0.1904, 0.6632, 0.6266]], "relaxed_in": "r²SCAN", "starting_structure": "a calculated one from the Alexandria database"}, "ground_state": {"method": "r²SCAN", "program": "dft", "energy_above_hull_meV_per_atom": 0, "magnetic_order": "none"}, "notes_on_the_results": {"notes": ["Without the coupling, neither edge is a threefold level that lies clear of the other bands, so no split-off energy is given.", "Spins at the valence edge: the band's two branches lie within 1 meV of each other. Near the zone-boundary point k = (0, 0.5, 0) they have no splitting that is linear in k, or one with a coefficient under 0.05 eV Å. The fit gives about 0.007, which is too small to be resolved here.", "Spins at the conduction edge: the band's two branches lie 5.9 meV apart. The edge lies 0.024 Å⁻¹ from the zone-boundary point k = (0.5, 0.5, 0.5), where time reversal makes them meet, and 1.3 meV lower than the band there. Near that point they part by 2αk, with a linear coefficient α of 0.12 eV Å along [0 0 1] and next to nothing across it. The two branches carry next to no spin."]}, "run_times": {"this_property": ["r²SCAN+SOC single point with band energies (16 atoms, 36 k-points, with a search for the band edges over many further k-points): 22 s on 16 vCPUs (AMD EPYC)."]}}